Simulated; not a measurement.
{"formula": "FeTa2S6", "space_group": "C2/m", "property": "orbital make-up of the electronic states", "method": {"name": "r²SCAN+rVV10, with Löwdin's projections of the states", "program": "our DFT code", "known_error": "In our tests on 61 crystals, our DFT code and VASP agreed within 0.05 eV on a centre and 1 point on a share nine times in ten, but another choice of orbitals often changes a share by 10 to 60% of itself, and typically moves a centre by 0.1 eV, or by 0.3 for an early metal's d and 0.7 for a metal's p."}, "notes": ["Our DFT code projects the states on free atoms' orbitals, made orthogonal by Löwdin's method, and our own script averages over energy, so counts and shares are approximate.", "A shell's centre is the mean energy of the middle 80% of its filled states, over all its element's atoms, and its marks are the means around their 10% and 90% points. Its count includes its share of the bonds, so a formally empty shell has one too.", "Energies are from the Fermi level, and states are counted down to −12 eV, or −17 for Ta 5d and S 3p. A shell may have gaps between its marks, so its centre is a mean and needn't be a level. Weight in a distant band can pull a mark far out, and the centre too.", "Densities of states are of both spins, and are converged to about 5%, except beside narrow peaks and in dips. Those at the Fermi level are averaged over about 0.1 eV, so beside a steep edge they take in its tail.", "The rest of the states lies in shells that aren't named, such as most elements' outer s, or in no orbital, as between the atoms. Most metals' empty p shells aren't projected on, so their neighbours' counts and shares take in part of that weight.", "These states are calculated without spin–orbit coupling, which would split Ta 5d.", "The remaining notes are on the crystal's structure and ground state.", "Without a U, r²SCAN+rVV10 can turn an insulating sulfide or selenide with moments into a metal, as r²SCAN did GaV₄S₈ in our tests, though most such metals had no gap in HSE06 either.", "r²SCAN+rVV10 can give a metal moments that are too large, or that the real one lacks, and can choose the wrong order."], "caution": "The crystal's structure or ground state is in some doubt; see the notes after the results.", "structure": {"cell": {"a": 12.09, "b": 3.286, "c": 9.897, "beta": 118.33}, "sites": [["Fe", "2a", 0, 0, 0], ["Ta", "4i", 0.3232, 0, 0.7127], ["S", "4i", 0.0055, 0, 0.2309], ["S", "4i", 0.2106, 0, 0.122], ["S", "4i", 0.3361, 0, 0.4581]], "relaxed_in": "r²SCAN+rVV10", "starting_structure": "a calculated one from the Alexandria database"}, "values": {"filled_shells": {"Fe 3d": {"electrons_per_atom": 6.5, "centre_eV": -3.37, "lower_mark_eV": -5.4, "upper_mark_eV": -1.1}, "Ta 5d": {"electrons_per_atom": 3.7, "centre_eV": null, "lower_mark_eV": null, "upper_mark_eV": -1.4}, "S 3p": {"electrons_per_atom": 4.4, "centre_eV": -3.68, "lower_mark_eV": -6.0, "upper_mark_eV": -1.5}}, "states_at_the_fermi_level_per_eV_per_atom": 0.14, "mean_states_per_eV_per_atom_in_ranges_from_the_fermi_level": {"−1.5 to 0 eV": 0.34, "−0.3 to 0 eV": 0.12, "0 to 0.3 eV": 0.24, "0 to 1.5 eV": 0.43}, "shares_at_the_fermi_level_percent": {"Fe 3d": 39, "Ta 5d": 28, "S 3p": 26, "the rest": 7}, "states_at_the_fermi_level_per_eV_per_atom_of_its_element": {"Fe 3d": 0.49, "Ta 5d": 0.17, "S 3p": 0.055}}, "ground_state": {"method": "r²SCAN+rVV10", "program": "our DFT code", "energy_above_hull_meV_per_atom": 53, "magnetic_order": "antiferromagnetic", "kind_of_order_is_decided_in_this_method": false}, "notes_on_the_results": {"notes": ["Part of Ta 5d lies far down, among the s bands, which pull its lower mark down to −11.1 eV, and can pull its centre too, which comes out at −4.30 eV, so neither is given as a value.", "Within 1.5 eV of the Fermi level the density of states, per eV and atom and averaged over about 0.1 eV, is highest (0.72) at +0.95 eV. Within 1.5 eV of the Fermi level it is lowest (0.11) at −0.15 eV.", "The remaining notes are on the crystal's structure and ground state.", "The magnetic order is undecided, since the lowest states are too close to rank with confidence."]}, "run_times": {"this_property": ["Our DFT code, r²SCAN+rVV10 single point with density of states (18 atoms, 363 k-points, 2,400-point k-mesh for the density of states, spin-polarised): 7.9 min on 16 vCPUs (AMD EPYC)."]}}